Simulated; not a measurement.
{"formula": "Na4BiIn3S8", "space_group": "R-3m", "property": "spin–orbit splittings at the band edges", "method": {"name": "r²SCAN with spin–orbit coupling", "program": "dft", "known_error": "In our tests on 11 semiconductors with no atom heavier than tellurium, r²SCAN's split-off energies were typically 5% under the measured ones (in Carrier and Wei, arXiv:cond-mat/0403409), while its gaps are usually too narrow, and its spin splittings have had only one test against measurement (Sakano et al., arXiv:1205.3005)."}, "notes": ["The bands, and so the gap, were made self-consistent with spin–orbit coupling, with no atom moved.", "The crystal has an inversion, which with time reversal keeps every level twofold, so no band's spins are split.", "Coordinates of k are in the reciprocal axes of the conventional cell."], "caution": "The crystal's structure or ground state is in some doubt; see the notes after the results.", "values": {"r²SCAN_gap_without_the_coupling_eV": 1.64, "r²SCAN_gap_with_the_coupling_eV": 1.61, "valence_top_at": "near k = (0.3, 0.4, 0.48)", "conduction_bottom_at": "Γ", "valence_spin_splitting_meV": 0, "valence_spin_splitting_coefficient_α_eV_Å": 0, "conduction_spin_splitting_meV": 0, "conduction_spin_splitting_coefficient_α_eV_Å": 0}, "structure": {"cell": {"a": 7.765, "c": 20.01}, "sites": [["Na", "3a", 0, 0, 0], ["Na", "9e", 0.5, 0, 0], ["Bi", "3b", 0, 0, 0.5], ["In", "9d", 0.5, 0, 0.5], ["S", "6c", 0, 0, 0.2393], ["S", "18h", 0.1595, 0.8405, 0.0912]], "relaxed_in": "r²SCAN", "starting_structure": "a calculated one from the Alexandria database"}, "ground_state": {"method": "r²SCAN", "program": "dft", "energy_above_hull_meV_per_atom": 15, "magnetic_order": "none"}, "notes_on_the_results": {"notes": ["Without the coupling, the conduction edge at Γ has three levels within 56 meV. With it, the second pair of levels there lies under 1 meV higher than the first, and the third 55 meV higher. The closest fit to one threefold level has a split-off energy of under 1 meV. That doesn't count as a value, since unrelated levels can fit so small an energy by chance.", "Without the coupling, the valence edge isn't a threefold level that lies clear of the other bands, so it gets no split-off energy.", "The remaining notes are on the crystal's structure and ground state.", "Spin–orbit coupling narrows the gap in r²SCAN little, if at all. In our tests on such compounds of Pb, Bi or Po, that gap was typically 20 to 30% narrower than HSE06's, which may itself be too wide."]}, "run_times": {"this_property": ["r²SCAN+SOC single point with band energies (16 atoms, 3×3×3 k-mesh, with a search for the band edges over many further k-points): 12 s on 16 vCPUs (Intel Xeon)."]}}